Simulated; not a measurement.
{"formula": "BaTm2O4", "space_group": "Pnma", "property": "vacancy", "of": {"defect": "Ba vacancy", "charge": 0}, "method": {"name": "r²SCAN supercell, relaxed in a fixed cell", "program": "our DFT code", "known_error": "In 25 pure metals the vacancy's energy was 0.3 eV from the measured one on average and up to 1.1 eV off, and five vacancies other than O's in compounds with a gap were 0.2 to 1.1 eV too low; no alloy or metallic compound was checked, and of magnetic compounds only two oxides, whose O vacancies were 0.3 and 0.9 eV too high."}, "notes": ["It is in a supercell of 84 atoms that repeats every 10.2 Å.", "The 4f electrons of Tm are held in the core, so a vacancy's electrons or holes can't change their number here. If they do in the real crystal, the vacancy takes less energy.", "In the compound the chemical potential of Ba is at most its element's, and wherever it is lower, the vacancy costs less by as much.", "Only the neutral defect was calculated, though in a crystal with a gap a charged one may cost less.", "The remaining notes are on the crystal's structure and ground state.", "Tm is calculated as trivalent, with its 4f electrons held in the core, so their moment and levels are left out. Its PAW file is pslibrary's, regenerated with an added f projector that was set by agreement with VASP.", "Tm's empty 4f level may really lie below the conduction band, and narrow the gap.", "The gap in r²SCAN is usually too narrow, unless a real 4f level lies inside it."], "caution": "Some of these results are doubtful; see the notes after them.", "values": {"formation_energy_with_its_atom_put_in_its_element_eV": 7.73, "the_same_with_no_atom_moved_eV": 9.23, "element_as": "bcc Ba (space group Im-3m)", "change_of_net_moment_without_4f_moments_muB": null}, "structure": {"cell": {"a": 10.304, "b": 3.39, "c": 11.943}, "sites": [["Ba", "4c", 0.2466, 0.25, 0.1497], ["Tm", "4c", 0.0725, 0.25, 0.3894], ["Tm", "4c", 0.0781, 0.25, 0.892], ["O", "4c", 0.0695, 0.25, 0.5737], ["O", "4c", 0.2908, 0.25, 0.8453], ["O", "4c", 0.3866, 0.25, 0.5176], ["O", "4c", 0.4808, 0.25, 0.2828]], "relaxed_in": "r²SCAN", "starting_structure": "a calculated one from the Materials Project"}, "ground_state": {"method": "r²SCAN", "program": "our DFT code", "energy_above_hull_meV_per_atom": 0, "magnetic_order_without_4f_moments": "none"}, "notes_on_the_results": {"notes": ["Relaxing moves the nearest atoms: 8 O by 0.12 Å outwards on average.", "It has no moment. A state with 1.4 μB lies 0.02 eV lower in this cell. It was set aside, since it lies higher once each has its estimated correction for band filling. That estimate is rough for such a vacancy, so its moment is unsure. The crystal's gap in r²SCAN is 3.85 eV, and the vacancy leaves 2.0 holes in the valence band or near it. Electrons or holes crowd the band of so small a cell, and an estimate of that, 0.25 eV, has been taken off the energy. Even so, the vacancy's energy can lie 0.5 eV from a lone one's.", "Many real oxides, nitrides and halides trap a hole on one or two anions beside a cation's vacancy, and a functional without exact exchange tends to spread it. So such a vacancy's empty levels may lie much deeper in the gap, and nothing here shows that it is a shallow acceptor.", "A learned potential (PET-OMat) gave DFT its first guess, and found no other low minimum by pushing the atoms around this vacancy. Four further starting structures for DFT had a new bond between two of the vacancy's anions. Those gave no clearly lower form. Also relaxed: the same site from a starting structure with bonded anions, 0.53 eV higher (its largest move is O's 1.96 Å and its shortest new contact is O–O at 1.49 Å); the same site from a starting structure with bonded anions, 0.57 eV higher (its largest move is O's 1.73 Å and its shortest new contact is O–O at 1.50 Å); the same site from a starting structure with bonded anions, 0.77 eV higher (its largest move is O's 1.52 Å and its shortest new contact is O–O at 1.51 Å); the same site from a starting structure with bonded anions, 1.41 eV higher.", "The remaining notes are on the crystal's structure and ground state.", "Learned potentials relaxed some other structures of this formula and put them higher, and DFT didn't calculate them, so one may still be lower."]}, "run_times": {"this_property": ["The learned potential PET-OMat, relaxations of a supercell with a vacancy (83 atoms, 1 defect position): 49 s on 16 vCPUs (AMD EPYC).", "Our DFT code, r²SCAN relaxation in a fixed cell, 7 runs (4 k-points): from 18 s (84 atoms, 5 steps) to 59 s (83 atoms, spin-polarised, 6 steps) on 16 vCPUs (AMD EPYC), summing to 4.9 min.", "Our DFT code, r²SCAN single point, 13 runs: from 11 s (28 atoms, 81 k-points) to 58 s (83 atoms, 3×3×3 k-mesh) on 16 vCPUs (AMD EPYC), summing to 6.9 min.", "Our DFT code, r²SCAN single point (28 atoms, 12 k-points): 17 s on 4 vCPUs (AMD EPYC).", "Our DFT code, r²SCAN single point, 2 runs (83 atoms, 4 k-points, spin-polarised): 43 to 53 s each on 16 vCPUs (Intel Xeon).", "Together these used 3.8 vCPU-hours.", "Its runs, timed or not, include those on the perfect crystal, but not any shared ones behind its element's energy."]}}